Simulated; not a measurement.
{"formula": "Li2Nb4O11", "space_group": "C2/m", "property": "band gap", "method": {"name": "HSE06, without phonons or spin–orbit coupling, but for the values that name the coupling", "program": "dft"}, "notes": ["HSE06's band edges were sought on its k-mesh, at points where the ground state's bands lie at or near their edges, and where its own levels pointed to a narrower gap. So a place that symmetry doesn't fix is usually taken from those bands, and is only rough.", "Coordinates of k are in the reciprocal axes of the conventional cell."], "values": {"band_gap_eV": 4.12, "gap_type": "indirect", "valence_top_at": "near k = (0.99, 0.5, −0.5)", "conduction_bottom_at": "zone-boundary point k = (1, 0, 0)", "least_direct_gap_eV": 4.28, "least_direct_gap_at": "zone-boundary point k = (1, 0, 0)", "band_gap_with_spin_orbit_eV": 4.12}, "structure": {"cell": {"a": 15.496, "b": 3.727, "c": 11.072, "beta": 133.59}, "sites": [["Li", "4i", 0.1476, 0, 0.8539], ["Nb", "4i", 0.1709, 0, 0.1832], ["Nb", "4i", 0.3867, 0, 0.6141], ["O", "2a", 0, 0, 0], ["O", "4i", 0.1585, 0, 0.3914], ["O", "4i", 0.2179, 0, 0.0765], ["O", "4i", 0.3433, 0, 0.4117], ["O", "4i", 0.3391, 0, 0.7653], ["O", "4i", 0.4564, 0, 0.2345]], "relaxed_in": "r²SCAN+rVV10", "starting_structure": "a calculated one from the Alexandria database"}, "ground_state": {"method": "r²SCAN+rVV10", "program": "dft", "energy_above_hull_meV_per_atom": 100, "band_gap_eV": 3.1, "magnetic_order": "none"}, "notes_on_the_results": {"notes": ["Spin–orbit coupling doesn't change the gap in r²SCAN on this structure, and so is taken not to change HSE06's.", "The remaining notes are on the crystal's structure and ground state.", "Another structure of this formula, one from the Materials Project in space group C2/c, lies 45 meV per atom below the crystal."], "on_the_method": {"known_error": "In our tests on 35 oxides of early transition metals to which it gave over 4 eV, HSE06's gap was always wider than the measured one, mostly an edge of absorption, by 1.0 eV on average."}}, "run_times": {"this_property": ["HSE06 single point with band energies (17 atoms, 24 k-points, bands at 4 k-points): 15 s on 16 vCPUs (AMD EPYC).", "r²SCAN single point (17 atoms, 48 k-points): 7 s on 4 vCPUs (AMD EPYC).", "r²SCAN single point (17 atoms, 160 k-points): 6 s on 16 vCPUs (AMD EPYC).", "r²SCAN single point with band energies (17 atoms, 48 k-points, bands at 105 k-points): 7 s on 16 vCPUs (AMD EPYC).", "r²SCAN single point with band energies (17 atoms, 48 k-points, bands at 39 k-points): 10 s on 4 vCPUs (AMD EPYC).", "r²SCAN+SOC single point with band energies (17 atoms, 48 k-points, with a search for the band edges over many further k-points): 23 s on 16 vCPUs (AMD EPYC).", "Together these used 15 vCPU-minutes.", "Of these, the runs added for a study of the band edges with spin–orbit coupling (methods run: r²SCAN, r²SCAN+SOC) used 11 vCPU-minutes.", "A calculation may also rest on runs that weren't added for it."]}}